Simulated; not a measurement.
{"molecule": "Cr(acac)2", "what": "How bis(acetylacetonato)chromium ionises, takes up an electron and breaks into ions, in the gas", "formula": "C10H14CrO4", "ligands": {"acac": "acetylacetonato"}, "about": "Each species is calculated as one molecule in vacuum, in its lowest form found. Molecules are chosen to fill series, and some have never been made.", "series": ["The ions of M(acac)2, in the gas", "The ions of CrX2, in the gas", "The ions of Cr(acac)ₙ, in the gas", "Ions by the loss of acac from M(acac)2, in the gas", "Ions by the loss of X from CrX2, in the gas", "Ions by the loss of acac from Cr(acac)ₙ, in the gas"], "method": {"program": "PySCF 2.15.1, with density fitting. Our own code converges most of its orbitals, by direct minimisation, moves the atoms, and does some of its sums in a faster order.", "structures": "Relaxed in ωB97X-D3(BJ) and def2-TZVP (def2-SVP on C and H past 12 atoms), with core potentials beyond Kr, and with diffuse s and p functions for an anion. Differences of its forces gave the harmonic vibrations. Hirshfeld's charges and spins rest on spherical, spin-restricted Hartree–Fock atoms in their ground configurations, with fractional fillings.", "search": "A neutral's shapes, conformers and spins were searched with the learned potential OrbMol-v2, and then with DFT. Each ion was relaxed in its likely spins, first in def2-SVP, from the neutral's structure, from forms that the potential proposed and, with up to 8 atoms, from stretched and bent ones. It's the lowest form that any start reached, even if its bonds changed. Other isomers weren't searched for, and may lie lower.", "energies": "Differences of single points on those structures, with all electrons and scalar relativity (X2C), in x2c-TZVPPall with diffuse s, p and d functions (on H, x2c-TZVPall with a diffuse s). Each electronic state is the lowest found in ωB97X-D3(BJ), and the other methods start from it. Open shells are unrestricted, and so is a singlet where that was found to lower it. The main method is ωB97M-V, whose VV10 term is added after convergence, and B2GP-PLYP is a double hybrid. Each species has the spin that is lowest in ωB97M-V, unless all three other functionals put another lower. PBE0, and r²SCAN more so, tend to spread a hole or an extra electron too widely, which makes such ions too stable. An anion counts only if it holds its electron, in ωB97M-V and at its own structure, since the energy of one that doesn't depends on the basis.", "shared_terms": "Every method's value includes the same spin–orbit shift, from two-component X2C with Boettger's screening, in a split-valence basis, with 30% exact and 70% non-collinear Slater exchange, whose spin part is scaled where a transition metal's spin would otherwise change. In tests that scaling itself lowered a state by up to 0.14 eV (2% of an ionisation energy), and which states had it isn't recorded. The shift can also miss much of a degenerate level's lowering, which matters most in small radicals of heavy metals. Adiabatic values and thresholds are for 0 K, with the same unscaled zero-point energies. Vertical ones have none. An affinity is positive where the anion lies below the neutral.", "neutrals_whose_search_was_refined_in_PBE0-D3(BJ)_in_dft": ["Cr(acac)2", "acac"]}, "checks_against_measurements": ["On 24 measured vertical ionisation energies of transition metals' compounds (d⁰ and d¹⁰ halides and oxides, metallocenes and two carbonyls), ωB97M-V is off by a mean of 0.22 eV (2.3%), which passes the limit of 5% that was set beforehand, as do its trends. It had no case like this one, so this counts as unchecked.", "On 23 measured adiabatic ionisation energies of transition metals' compounds (small oxides, carbonyls, Cp compounds and three monofluorides), ωB97M-V is off by a mean of 0.22 eV (2.9%), which passes the limit of 5% that was set beforehand, as do its trends. It had no case like this one, so this counts as unchecked.", "On 36 measured adiabatic electron affinities of transition metals' compounds (mostly oxides and carbonyls, with only two halides), ωB97M-V is off by a mean of 0.20 eV (9.8%), which passes the limit of 12% that was set beforehand, as do its trends. It had no case like this one, so this counts as unchecked.", "On 14 measured vertical detachment energies (two thirds of them of metal halides' closed-shell anions), ωB97M-V is off by a mean of 0.13 eV (2.7%), but that is too few to judge. It gave no value for 1 more. Its mean signed error is -2.0%, and its largest is 0.22 eV. Its differences between related molecules are 17% off, and 5 of the 5 that are clearly not zero have the right sign. The other methods' mean errors are PBE0-D3(BJ) 11.1% on 14, r²SCAN-D4 15.0% on 14, B2GP-PLYP-D3(BJ) 5.4% on 14, CCSD(T) 1.2% on 14.", "On 16 measured thresholds of dissociative ionisation (of halomethanes, three hydrides and three carbonyls), ωB97M-V is off by a mean of 0.25 eV (2.1%), which passes the limit of 3% that was set beforehand, as do its trends. It had no case like this one, so this counts as unchecked.", "Vertical affinities and the other thresholds have no check of their own."], "check_of_the_search": "120 of these molecules, of up to 25 atoms, were drawn at random and calculated again from other starts, with twice the search. Of 63 main-group ones, 59 kept their ionisation energies and adiabatic affinity within 0.05 eV (about 0.5% of an ionisation energy), and in 1 a value changed by over 0.2 eV or only one search found the ion. Of 57 with a transition metal, 54 kept their ionisation energies and adiabatic affinity within 0.05 eV (about 0.5% of an ionisation energy), and in none a value changed by over 0.2 eV or only one search found the ion.", "check_in_a_second_code": "Psi4 1.11 repeated ωB97M-V's single points for 56 small molecules drawn at random, from its own first guess and with no search for the electronic state. Of 99 adiabatic ionisation energies and affinities, 88 agree within 0.02 eV (about 0.2% of an ionisation energy, or 1% of an affinity), and 9 differ by over 0.1 eV. In 8 of those Psi4's total energies are the higher, as they would be if it stopped in a higher state. The median difference is 0.3 meV. ", "doubts": ["Some of these results are doubtful; see the notes after them."], "ionisation": {"vertical_ionisation_energy": {"eV": {"ωB97M-V": 7.49, "PBE0-D3(BJ)": 7.2, "r²SCAN-D4": 6.84, "B2GP-PLYP-D3(BJ)": 7.47}, "agreement": "They agree on its sign, and span 0.65 eV (9% of ωB97M-V's).", "of_which_eV": {"spin–orbit": 0.0}}, "adiabatic_ionisation_energy": {"eV": {"ωB97M-V": 6.59, "PBE0-D3(BJ)": 6.43, "r²SCAN-D4": 6.16, "B2GP-PLYP-D3(BJ)": 6.58}, "agreement": "They agree on its sign, and span 0.43 eV (7% of ωB97M-V's).", "of_which_eV": {"zero-point": 0.01, "spin–orbit": 0.0}}, "the_ion's_relaxation_from_the_neutral's_structure_in_ωB97M-V_eV": -0.91, "the_orbital_that_is_emptied_in_ωB97M-V": {"percent_on": {"Cr 3d": 57, "O 2p": 25, "C 2p": 15}, "rms_radius_Å": 1.9, "without_that_electron_it_is_a": "quartet"}}, "attachment": {"adiabatic_electron_affinity": {"eV": {"ωB97M-V": 0.09, "PBE0-D3(BJ)": 0.25, "r²SCAN-D4": 0.48, "B2GP-PLYP-D3(BJ)": 0.01}, "agreement": "They leave its sign open, as one is within 0.05 eV of zero, and span 0.47 eV (522% of ωB97M-V's).", "of_which_eV": {"zero-point": 0.11, "spin–orbit": 0.0}}, "anion's_vertical_detachment_energy": {"eV": {"ωB97M-V": 0.36, "PBE0-D3(BJ)": 0.52, "r²SCAN-D4": 0.67, "B2GP-PLYP-D3(BJ)": 0.26}, "agreement": "They agree on its sign, and span 0.41 eV (114% of ωB97M-V's).", "of_which_eV": {"spin–orbit": 0.0}}, "the_extra_electron's_orbital_in_the_relaxed_anion_in_ωB97M-V": {"percent_on": {"C 2p": 62, "O 2p": 17, "H 1s": 9, "Cr 3d": 7, "beyond the free atoms' filled and partly filled shells": 5}, "rms_radius_Å": 2.2, "without_that_electron_it_is_a": "quintet"}, "notes": ["At the neutral's structure, Cr(acac)2⁻ isn't bound in these calculations, so no vertical affinity is given."]}, "breaking": {"a_threshold_is": "The least energy that an electron has to bring, for two parts at rest in their lowest forms. An ion can appear later than that, since no barrier or rate of breaking is calculated, and attachment happens only at the molecule's resonances, which aren't calculated either. A negative threshold means that the step gives out energy. To break a bond into neutrals or an ion pair, an electron usually has to excite the molecule first, which can take several eV more than the energy given. Only the breaks that are listed were calculated, and another, such as one within a ligand or the loss of H2 or HX, may need less.", "breaks": [{"parts": [{"species": "Cr(acac)", "name": "(acetylacetonato)chromium", "spins": {"Cr(acac)": "sextet", "Cr(acac)⁺": "quintet", "Cr(acac)⁻": "septet"}, "in_ωB97M-V_eV": {"adiabatic ionisation energy": 5.56, "adiabatic electron affinity": 0.44}}, {"species": "acac", "name": "the neutral radical of the acetylacetonato ligand", "spins": {"acac": "doublet", "acac⁺": "singlet", "acac⁻": "singlet"}, "in_ωB97M-V_eV": {"adiabatic ionisation energy, to acac⁺ (rearranged)": 8.28, "adiabatic electron affinity": 2.71}, "notes": ["acac⁺ has 1 new O–C contact at a bonding distance (1.54 Å).", "In the search's def2-SVP, the lowest form with the neutral's bonds is a triplet 1.3 eV higher, which may not be a minimum."]}], "thresholds": [{"bond dissociation energy at 0 K": "Cr(acac)2 → Cr(acac) + acac", "eV": {"ωB97M-V": 5.38, "PBE0-D3(BJ)": 5.32, "r²SCAN-D4": 5.42, "B2GP-PLYP-D3(BJ)": 5.52}, "agreement": "They agree on its sign, and span 0.20 eV (4% of ωB97M-V's).", "of_which_eV": {"zero-point": -0.15, "spin–orbit": 0.0}}, {"dissociative ionisation": "e⁻ + Cr(acac)2 → Cr(acac)⁺ + acac + 2 e⁻", "eV": {"ωB97M-V": 10.94, "PBE0-D3(BJ)": 10.86, "r²SCAN-D4": 10.92, "B2GP-PLYP-D3(BJ)": 11.11}, "agreement": "They agree on its sign, and span 0.25 eV (2% of ωB97M-V's).", "of_which_eV": {"zero-point": -0.11, "spin–orbit": 0.0}, "dissociation_energy_of_Cr(acac)2⁺_into_these_in_ωB97M-V_eV": 4.35}, {"dissociative ionisation": "e⁻ + Cr(acac)2 → Cr(acac) + acac⁺ (rearranged) + 2 e⁻", "eV": {"ωB97M-V": 13.66, "PBE0-D3(BJ)": 13.69, "r²SCAN-D4": 13.84, "B2GP-PLYP-D3(BJ)": 13.84}, "agreement": "They agree on its sign, and span 0.18 eV (1% of ωB97M-V's).", "of_which_eV": {"zero-point": -0.12, "spin–orbit": 0.0}, "dissociation_energy_of_Cr(acac)2⁺_into_these_in_ωB97M-V_eV": 7.07}, {"dissociative attachment": "e⁻ + Cr(acac)2 → Cr(acac)⁻ + acac", "eV": {"ωB97M-V": 4.94, "PBE0-D3(BJ)": 4.75, "r²SCAN-D4": 4.67, "B2GP-PLYP-D3(BJ)": 5.07}, "agreement": "They agree on its sign, and span 0.40 eV (8% of ωB97M-V's).", "of_which_eV": {"zero-point": -0.18, "spin–orbit": 0.0}, "dissociation_energy_of_Cr(acac)2⁻_into_these_in_ωB97M-V_eV": 5.03}, {"dissociative attachment": "e⁻ + Cr(acac)2 → Cr(acac) + acac⁻", "eV": {"ωB97M-V": 2.67, "PBE0-D3(BJ)": 2.63, "r²SCAN-D4": 2.71, "B2GP-PLYP-D3(BJ)": 2.71}, "agreement": "They agree on its sign, and span 0.08 eV (3% of ωB97M-V's).", "of_which_eV": {"zero-point": -0.14, "spin–orbit": 0.0}, "dissociation_energy_of_Cr(acac)2⁻_into_these_in_ωB97M-V_eV": 2.76}, {"ion pair": "e⁻ + Cr(acac)2 → Cr(acac)⁺ + acac⁻ + e⁻", "eV": {"ωB97M-V": 8.23, "PBE0-D3(BJ)": 8.18, "r²SCAN-D4": 8.22, "B2GP-PLYP-D3(BJ)": 8.3}, "agreement": "They agree on its sign, and span 0.12 eV (1% of ωB97M-V's).", "of_which_eV": {"zero-point": -0.1, "spin–orbit": 0.0}}]}], "notes": ["In ωB97M-V the lowest dissociative ionisation here is e⁻ + Cr(acac)2 → Cr(acac)⁺ + acac + 2 e⁻, at 10.94 eV. It's the lowest in the other methods too.", "In ωB97M-V the lowest dissociative attachment here is e⁻ + Cr(acac)2 → Cr(acac) + acac⁻, at 2.67 eV. It's the lowest in the other methods too."]}, "structures": [{"species": "Cr(acac)2", "spin": "quintet", "⟨S²⟩_in_ωB97M-V": 6.01, "in_ωB97X-D3(BJ)": {"parts": [{"part": "Cr", "count": 1, "Hirshfeld_charge_e": 0.51, "Hirshfeld_spin": 3.74}, {"part": "acac", "count": 2, "distances_Å": {"Cr–O": [1.982, 1.983]}, "Hirshfeld_charge_e": -0.26, "Hirshfeld_spin": 0.13}], "angles_degrees": {"O–Cr–O": [89, 91, 180]}, "zero_point_energy_eV": 6.193, "atoms_Å": "Cr 0.000 0.000 0.000; C 1.900 -1.237 -3.646; C 0.839 -1.161 -2.574; O 1.105 -0.388 -1.600; C -0.340 -1.919 -2.705; C -1.383 -1.914 -1.761; C -2.608 -2.766 -1.995; O -1.392 -1.233 -0.686; H 2.072 -0.227 -4.049; H 1.627 -1.917 -4.464; H 2.844 -1.570 -3.189; H -0.450 -2.547 -3.589; H -2.726 -3.461 -1.150; H -3.497 -2.116 -2.007; H -2.555 -3.334 -2.934; C 2.608 2.765 1.996; C 1.383 1.914 1.761; O 1.392 1.233 0.687; C 0.340 1.919 2.705; C -0.839 1.161 2.574; C -1.899 1.236 3.647; O -1.105 0.388 1.600; H 2.725 3.462 1.152; H 2.557 3.331 2.935; H 3.497 2.115 2.006; H 0.451 2.546 3.589; H -2.844 1.569 3.190; H -2.071 0.226 4.049; H -1.626 1.916 4.465"}}, {"species": "Cr(acac)2⁺", "spin": "quartet", "⟨S²⟩_in_ωB97M-V": 3.78, "spins_relaxed": ["doublet", "quartet", "sextet"], "starts_relaxed": {"by the learned potential": 28, "by DFT": 4}, "in_ωB97X-D3(BJ)": {"parts": [{"part": "Cr", "count": 1, "Hirshfeld_charge_e": 0.77, "Hirshfeld_spin": 2.81}, {"part": "acac", "count": 2, "distances_Å": {"Cr–O": [1.86, 1.86]}, "Hirshfeld_charge_e": 0.12, "Hirshfeld_spin": 0.1}], "angles_degrees": {"O–Cr–O": [91, 117, 119, 120, 122]}, "zero_point_energy_eV": 6.205, "atoms_Å": "Cr 0.000 0.000 0.000; C 1.857 -2.741 -2.559; C 0.755 -1.871 -2.045; O 1.044 -1.184 -0.985; C -0.494 -1.810 -2.671; C -1.537 -0.999 -2.210; C -2.861 -0.943 -2.902; O -1.431 -0.244 -1.162; H 2.735 -2.114 -2.779; H 1.562 -3.295 -3.458; H 2.152 -3.448 -1.767; H -0.662 -2.417 -3.560; H -3.649 -1.238 -2.191; H -3.065 0.097 -3.201; H -2.895 -1.595 -3.783; C 1.229 3.716 1.482; C 0.706 2.316 1.547; O 0.594 1.716 0.403; C 0.367 1.707 2.758; C -0.119 0.397 2.841; C -0.473 -0.234 4.149; O -0.295 -0.356 1.801; H 0.566 4.316 0.839; H 1.300 4.177 2.474; H 2.221 3.705 1.005; H 0.488 2.275 3.679; H -1.530 -0.543 4.123; H 0.129 -1.147 4.280; H -0.306 0.444 4.994"}}, {"species": "Cr(acac)2⁻", "spin": "quartet", "⟨S²⟩_in_ωB97M-V": 4.66, "spins_relaxed": ["doublet", "quartet", "sextet"], "electronic_energies_of_other_low_spins_over_this_one_eV": {"sextet": {"ωB97M-V": 0.27, "PBE0-D3(BJ)": 0.31, "r²SCAN-D4": 0.32, "B2GP-PLYP-D3(BJ)": 0.24}}, "starts_relaxed": {"by the learned potential": 44, "by DFT": 5}, "in_ωB97X-D3(BJ)": {"parts": [{"part": "Cr", "count": 1, "Hirshfeld_charge_e": 0.48, "Hirshfeld_spin": 3.64}, {"part": "acac", "count": 1, "distances_Å": {"Cr–O": [1.917, 1.917]}, "Hirshfeld_charge_e": -1.03, "Hirshfeld_spin": -0.76}, {"part": "acac", "count": 1, "distances_Å": {"Cr–O": [2.061, 2.061]}, "Hirshfeld_charge_e": -0.45, "Hirshfeld_spin": 0.13}], "angles_degrees": {"O–Cr–O": [86, 89, 96, 175]}, "zero_point_energy_eV": 6.085, "atoms_Å": "Cr 0.000 0.000 0.000; C 1.930 -1.192 -3.584; C 0.857 -1.124 -2.525; O 1.140 -0.313 -1.508; C -0.330 -1.866 -2.630; C -1.389 -1.878 -1.708; C -2.620 -2.722 -1.927; O -1.405 -1.166 -0.584; H 2.124 -0.191 -4.015; H 1.655 -1.875 -4.404; H 2.890 -1.537 -3.151; H -0.441 -2.498 -3.518; H -2.761 -3.438 -1.093; H -3.531 -2.093 -1.956; H -2.565 -3.294 -2.868; C 2.635 2.802 2.096; C 1.403 1.950 1.842; O 1.414 1.285 0.772; C 0.359 1.959 2.794; C -0.826 1.203 2.652; C -1.884 1.287 3.739; O -1.100 0.445 1.685; H 2.758 3.507 1.259; H 2.579 3.361 3.041; H 3.522 2.150 2.106; H 0.474 2.581 3.684; H -2.830 1.630 3.290; H -2.062 0.277 4.140; H -1.601 1.962 4.559"}}], "notes_on_the_results": {"doubts": ["In ωB97M-V, Cr(acac)2⁻ is a mixture of spins (⟨S²⟩ is 4.66, against 3.75 for a pure quartet), and no energy is corrected for that."]}, "run_times": ["ωB97X-D3(BJ) relaxations of a neutral species, with its vibrations, and its single points in four functionals and with spin–orbit coupling, and its ions at that structure, its Hartree–Fock orbitals and its dipole in small fields, in PySCF (29 atoms): 4,552 s on 16 vCPUs (AMD EPYC).", "search over the ions' shapes, conformers and spins, with the learned potential OrbMol-v2, 3 runs (14 to 29 atoms): 69 to 239 s each on 4 vCPUs (AMD EPYC).", "ωB97X-D3(BJ) relaxations of a cation, with its vibrations, and its single points in four functionals and with spin–orbit coupling, in PySCF (29 atoms): 3,879 s on 16 vCPUs (AMD EPYC).", "ωB97X-D3(BJ) relaxations of an anion, with its vibrations, and its single points in four functionals and with spin–orbit coupling, in PySCF (29 atoms): 6,366 s on 16 vCPUs (AMD EPYC).", "search over shapes, conformers and spins, with the learned potential OrbMol-v2 (15 atoms): 57 s on 4 vCPUs (AMD EPYC).", "ωB97X-D3(BJ) relaxations of a neutral species, with its vibrations, and its single points in four functionals and with spin–orbit coupling, and its ions at that structure, its Hartree–Fock orbitals and its dipole in small fields, in PySCF, 2 runs (14 to 15 atoms): 653 to 1,945 s each on 8 vCPUs (AMD EPYC).", "ωB97X-D3(BJ) relaxations of a cation, with its vibrations, and its single points in four functionals and with spin–orbit coupling, in PySCF, 2 runs (14 to 15 atoms): 431 to 1,122 s each on 8 vCPUs (AMD EPYC).", "ωB97X-D3(BJ) relaxations of an anion, with its vibrations, and its single points in four functionals and with spin–orbit coupling, in PySCF, 2 runs (14 to 15 atoms): 517 to 1,695 s each on 8 vCPUs (AMD EPYC, Intel Xeon)."]}